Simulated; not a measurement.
{"formula": "AgZrBr6", "space_group": "C2/m", "property": "relaxed structure and formation energy", "method": {"name": "r²SCAN+rVV10", "program": "dft", "known_error": "On layered crystals in our tests, it missed measured formation enthalpies by 0.08 eV per atom and volumes by 1.9% on average. Its competing phases and elements may have used any of our builds. Put on one zero, their energies agreed within 0.13 meV per atom in nine of ten, but about one magnetic run in fifty ended in another state."}, "notes": ["A learned potential took the relaxation's first steps, and DFT finished it. No distortion of lower symmetry was looked for, except any that an order of spins or orbitals brings, so the crystal may be unstable against one.", "The hull is built from a list of measured and predicted phases of these elements, in the same method. Most of those were relaxed by a learned potential and then loosely by DFT, which in a few left the potential's cell as it was.", "In our tests the cohesive energies of 22 transition metals missed by 0.4 eV per atom on average, and a compound carries its elements' errors in proportion.", "A label such as Br1 counts that element's sites, in the structure's order.", "Our list of phases has no other structure of this formula, so none was compared.", "Its gap is called direct or indirect in the zone of the magnetic cell, which is twice as large as the crystal's primitive cell and folds its bands.", "r²SCAN+rVV10 can choose the wrong magnetic order, or give one to a crystal that really has none."], "caution": "Some of these results are doubtful; see the notes after them.", "structure": {"cell": {"a": 6.759, "b": 11.303, "c": 6.789, "beta": 113.36}, "sites": [["Ag", "2a", 0, 0, 0], ["Zr", "2d", 0, 0.5, 0.5], ["Br", "4i", 0.2729, 0, 0.7268], ["Br", "8j", 0.2457, 0.1664, 0.2468]], "relaxed_in": "r²SCAN+rVV10", "before_relaxation": {"source": "a calculated one from the Alexandria database", "space_group": "C2/m", "cell": {"a": 7.035, "b": 12.776, "c": 7.049, "beta": 115.9}, "sites": [["Ag", "2a", 0, 0, 0], ["Zr", "2d", 0, 0.5, 0.5], ["Br", "4i", 0.2834, 0, 0.7166], ["Br", "8j", 0.2467, 0.1496, 0.2472]]}}, "values": {"formation_energy_eV_per_atom": -1.068, "energy_above_hull_meV_per_atom": 37, "cohesive_energy_eV_per_atom": 3.32, "band_gap_eV": 0.32, "gap_is_direct": false, "least_direct_gap_eV": 0.42, "density_g_per_cm3": 4.73, "volume_Å3_per_atom": 29.76, "magnetic_order": "antiferromagnetic", "kind_of_order_is_decided_in_this_method": true, "net_moment_μB_per_formula_unit": 0.0, "dimensions_of_bonding": 2, "is_polar": false, "nearest_neighbours_Å": {"Zr–Br": 2.57, "Ag–Br": 2.63}, "neighbours": {"Ag": "6 Br (4 at 2.63 and 2 at 3.09 Å) [AgBr₆ octahedron, uneven bonds]", "Zr": "6 Br (2 at 2.57 and 4 at 2.67 Å) [ZrBr₆ octahedron]", "Br1": "1 Zr at 2.57 Å and 1 Ag at 3.09 Å (Zr–Br–Ag 180°)", "Br2": "1 Ag at 2.63 Å and 1 Zr at 2.67 Å (Ag–Br–Zr 89°)"}, "shortest_distances_of_other_pairs_Å": {"Ag–Zr": 3.72}, "lowest_mixture_of_other_formulas": [{"formula": "ZrBr4", "space_group": "P2/c", "share_of_atoms": 0.625, "formation_energy_eV_per_atom": -1.582, "structure_is_by_analogy": true}, {"formula": "Ag3Br4", "space_group": "C2/m", "share_of_atoms": 0.292, "formation_energy_eV_per_atom": -0.397, "structure_is_by_analogy": true}, {"formula": "Br2", "share_of_atoms": 0.083}], "energy_above_that_mixture_meV_per_atom": 37}, "notes_on_the_results": {"notes": ["Through its 6 Br, Ag shares edges with 2 Zr, and corners with 2 Zr. Through its 6 Br, Zr shares edges with 2 Ag, and corners with 2 Ag.", "The strongest bonds, judged by their lengths, form layers, and the shortest contact between those is Br–Br at 3.78 Å.", "The formation energy is relative to fcc Ag, ω-Zr (lower in r²SCAN+rVV10 than its usual form) and solid Br₂.", "In r²SCAN+rVV10, a gap as narrow as this crystal's is often half the real one, or less."]}, "run_times": {"relaxation_and_ground_state": ["The learned potential PET-MAD, first guess at the structure, which DFT may not use (8 atoms): 10 s on 4 vCPUs (Intel Xeon).", "r²SCAN+rVV10 single point, 2 runs (8 atoms): 10 s (5×5×5 k-mesh, light settings) and 15 s (32 k-points, spin-polarised) on 4 vCPUs (Intel Xeon).", "r²SCAN+rVV10 single point, 20 runs (spin-polarised, light settings): from 6 s (8 atoms, 150 k-points) to 25 s (16 atoms, 72 k-points) on 16 vCPUs (Intel Xeon), summing to 4.4 min.", "r²SCAN+rVV10 relaxation, 4 runs (spin-polarised): from 23 s (8 atoms, 448 k-points, 2 steps) to 2.1 min (16 atoms, 256 k-points, 5 steps) on 16 vCPUs (Intel Xeon), summing to 3.4 min.", "r²SCAN+rVV10 single point with band energies, 2 runs (16 atoms, 256 k-points, spin-polarised): 68 s (bands at 132 k-points) and 1.7 min (bands at 93 k-points) on 16 vCPUs (Intel Xeon).", "Together these used 2.9 vCPU-hours."]}}